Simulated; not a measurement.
{"material": "amorphous Si₈₇Ca₁₃ oxynitride with 14% N", "family": "silicate glasses and oxynitrides", "design": {"base": "Si", "second": "Ca", "second_percent": 13, "third": null, "third_percent": 0, "fourth": null, "fourth_percent": 0, "nitrogen": 14}, "nominal_atomic_percent": {"Ca": 4.73, "N": 8.9, "O": 54.7, "Si": 31.66}, "method": "One cell of this glass, which learned potentials quenched from the melt and DFT then relaxed. One cell's values scatter about the glass's. Springs kept the hot anions from pairing. So fast a quench leaves more disorder than a real glass has, and the composition may really crystallise or unmix. VASP then calculated the cells in r²SCAN+rVV10 at one k-point, without spin. A cell counts as relaxed if no force is over 0.15 eV/Å. A learned potential proposes how the ions follow a strain or a field, and directions in which it slides are pinned. That can leave one cell's modulus a fifth too high. The moduli are Voigt's averages, an upper bound. Neighbours are counted within 1.32 times the cation's usual distance to its three nearest anions, and their means are over the cations. The mean bond length averages each kind of bond's median. The formation energy is from the elements' crystals and molecules, whose runs had their own cutoff and k-meshes, with no correction. The electrons' responses are plain r²SCAN's. The spectrum is of independent electrons on a finer mesh, with the empty bands raised by HSE06's shift. Tauc's line is fitted where α is 30,000 to 200,000 per cm, and no gap is given where it ends well below the cells' lowest transitions. The index is at 633 nm, from ε∞ in a finite field, with that spectrum's dispersion.", "check_against_measurements": {"summary": "Against measurements on dense films and bulk glasses of oxides and oxynitrides, this method's mean error, and its root-mean-square error in a change, were: density 1% low and 5% (45 cases); Young's modulus 18% low and 21% (29 cases); index 1% high and 3% (34 cases); dielectric constant κ 3% low and 37% (76 cases); Tauc gap 13% low and 23% (31 cases, and 1 with no value). Over amorphous materials of all sorts, they were 1% high and 2% for 50 bond lengths, and 1% high and 13% for 53 coordination numbers. No formation energy or thermal conductivity was compared.", "properties": {"density": {"bar": "met", "least_change_taken_as_resolved": "12%"}, "Young's modulus": {"bar": "missed, with an error in a change of 21% (23% among films), against a bar of 11% and 64% for predicting no change", "least_change_taken_as_resolved": "26%"}, "refractive index": {"bar": "missed, with an error in a change of 4.1% among films, against a bar of 3.5% and 19% for predicting no change", "least_change_taken_as_resolved": "7%"}, "dielectric constant κ": {"bar": "missed, with an error in a change of 37% (45% among films), against a bar of 15% and 90% for predicting no change", "least_change_taken_as_resolved": "45%"}, "Tauc gap": {"bar": "missed, with an error in a change of 23%, against a bar of 9% and 39% for predicting no change", "least_change_taken_as_resolved": "26%"}, "mean bond length": {"bar": "missed, with an error in a change of 2.7% among films, against a bar of 2% and 22% for predicting no change", "least_change_taken_as_resolved": "4%"}, "mean coordination number": {"bar": "missed, with an error in a change of 13% (15% among films), against a bar of 10% and 69% for predicting no change", "least_change_taken_as_resolved": "17%"}}}, "atoms_in_the_cell": {"Ca": 4, "N": 10, "O": 55, "Si": 33}, "density_g_per_cm3": 2.296, "youngs_modulus_gpa": 69.336, "mean_coordination": 4.108, "mean_bond_length_angstrom": 1.744, "formation_energy_ev_per_atom": -2.644, "static_dielectric_constant": 4.887, "refractive_index": 1.543, "tauc_gap_ev": 5.786, "bulk_modulus_gpa": 46.751, "shear_modulus_gpa": 27.672, "electronic_dielectric_constant": 2.346, "hse06_gap_between_levels_at_gamma_ev": 4.359, "failures": [], "structure_from_the_learned_potential": {"cubic_cell_side_angstrom": 11.511, "positions_angstrom": {"Ca": [[4.672, 1.364, 2.406], [0.218, 11.494, 6.91], [6.252, 6.948, 10.52], [6.212, 0.804, 10.384]], "N": [[3.881, 8.801, 1.446], [6.802, 2.309, 6.675], [6.59, 6.051, 8.375], [0.255, 2.02, 11.194], [9.724, 10.922, 6.049], [1.912, 0.284, 9.226], [10.752, 0.736, 8.882], [0.869, 3.144, 9.088], [5.605, 8.688, 3.799], [4.765, 0.982, 8.474]], "O": [[7.02, 5.266, 2.312], [9.156, 8.439, 5.368], [2.259, 4.706, 2.298], [9.289, 6.35, 8.394], [7.955, 0.981, 4.599], [8.322, 10.966, 9.727], [5.483, 5.239, 0.215], [8.681, 6.801, 0.774], [8.478, 4.13, 7.715], [10.221, 4.434, 10.16], [2.194, 6.747, 0.685], [6.356, 9.641, 8.679], [3.153, 11.055, 0.002], [10.042, 9.105, 0.61], [4.274, 3.171, 6.963], [10.478, 2.333, 2.014], [8.179, 8.423, 10.301], [0.635, 4.706, 0.19], [4.422, 10.024, 5.802], [4.426, 5.788, 6.608], [7.945, 6.116, 6.022], [1.063, 9.066, 1.456], [10.995, 11.391, 1.506], [10.346, 6.23, 5.214], [3.284, 4.121, 4.751], [7.085, 10.005, 5.766], [8.205, 1.837, 8.969], [5.519, 11.235, 0.945], [6.475, 7.687, 1.509], [0.44, 10.537, 10.895], [4.598, 7.617, 8.742], [5.773, 7.933, 6.455], [5.138, 2.519, 11.057], [10.337, 3.812, 4.182], [2.304, 8.889, 10.666], [0.363, 5.72, 8.66], [10.692, 1.222, 4.426], [8.502, 6.974, 3.436], [3.099, 4.346, 11.324], [11.308, 4.128, 6.631], [9.427, 2.027, 6.523], [5.059, 9.308, 10.703], [4.576, 6.368, 2.546], [3.621, 10.077, 8.598], [1.01, 5.236, 4.533], [9.312, 1.133, 11.303], [5.134, 0.965, 5.737], [8.726, 9.17, 7.778], [3.383, 0.287, 3.908], [5.985, 2.44, 3.786], [2.231, 4.664, 7.186], [10.537, 7.114, 10.479], [1.163, 2.773, 3.611], [2.754, 0.243, 6.645], [4.708, 3.729, 1.845]], "Si": [[2.011, 10.522, 10.461], [10.635, 1.31, 0.764], [3.339, 0.162, 8.229], [5.733, 9.126, 5.35], [1.978, 4.193, 3.79], [4.853, 9.179, 9.093], [9.393, 7.882, 11.304], [7.927, 9.532, 9.09], [5.462, 5.179, 1.927], [8.625, 9.697, 6.203], [3.83, 11.443, 5.353], [10.442, 5.889, 9.406], [3.572, 4.462, 6.335], [5.229, 1.908, 7.187], [9.299, 0.798, 9.666], [7.703, 6.738, 2.085], [0.601, 1.453, 9.556], [4.458, 10.143, 0.508], [11.097, 4.843, 5.186], [8.013, 5.674, 7.61], [5.07, 7.981, 2.475], [2.057, 5.151, 0.774], [0.83, 4.359, 7.875], [11.055, 2.516, 3.52], [5.384, 6.773, 7.476], [8.254, 2.581, 7.487], [9.38, 0.857, 5.364], [2.365, 8.338, 0.729], [0.106, 3.646, 10.596], [4.589, 3.824, 0.157], [6.594, 1.748, 5.032], [8.916, 6.921, 5.006], [11.391, 9.981, 0.807]]}}, "structure_relaxed_by_dft": {"cubic_cell_side_angstrom": 11.507, "positions_angstrom": {"Ca": [[4.672, 1.404, 2.444], [0.186, 11.158, 7.077], [6.275, 6.976, 10.512], [6.21, 0.795, 10.405]], "N": [[3.903, 8.806, 1.45], [6.791, 2.301, 6.708], [6.606, 6.091, 8.379], [0.247, 2.015, 11.174], [9.724, 10.907, 6.023], [1.901, 0.266, 9.219], [10.735, 0.675, 8.895], [0.828, 3.132, 9.059], [5.668, 8.678, 3.803], [4.767, 0.952, 8.491]], "O": [[7.023, 5.243, 2.269], [9.03, 8.441, 5.341], [2.279, 4.711, 2.281], [9.307, 6.362, 8.363], [7.956, 0.995, 4.622], [8.286, 10.955, 9.734], [5.446, 5.294, 0.198], [8.691, 6.783, 0.753], [8.459, 4.127, 7.769], [10.213, 4.448, 10.146], [2.239, 6.737, 0.658], [6.36, 9.571, 8.67], [3.138, 11.07, 0.019], [10.043, 9.101, 0.624], [4.249, 3.134, 6.96], [10.471, 2.356, 1.995], [8.199, 8.413, 10.293], [0.639, 4.708, 0.17], [4.384, 10.0, 5.769], [4.428, 5.76, 6.636], [7.948, 6.064, 6.007], [1.08, 9.048, 1.455], [11.026, 11.392, 1.517], [10.359, 6.293, 5.226], [3.289, 4.126, 4.74], [7.036, 10.043, 5.829], [8.2, 1.829, 8.995], [5.5, 11.284, 0.975], [6.488, 7.681, 1.499], [0.439, 10.505, 10.892], [4.578, 7.605, 8.767], [5.741, 7.928, 6.457], [5.222, 2.598, 10.943], [10.325, 3.877, 4.145], [2.329, 8.889, 10.659], [0.377, 5.719, 8.644], [10.657, 1.271, 4.405], [8.526, 6.921, 3.415], [3.093, 4.316, 11.295], [11.282, 4.157, 6.602], [9.415, 2.027, 6.552], [5.068, 9.377, 10.701], [4.591, 6.371, 2.567], [3.609, 10.061, 8.579], [1.018, 5.271, 4.511], [9.311, 1.104, 11.319], [5.143, 0.941, 5.753], [8.752, 9.187, 7.776], [3.389, 0.306, 3.901], [5.971, 2.469, 3.83], [2.216, 4.633, 7.158], [10.556, 7.127, 10.459], [1.146, 2.807, 3.601], [2.755, 0.245, 6.646], [4.73, 3.718, 1.794]], "Si": [[2.011, 10.521, 10.464], [10.643, 1.307, 0.768], [3.333, 0.156, 8.23], [5.724, 9.125, 5.36], [1.984, 4.214, 3.776], [4.839, 9.172, 9.097], [9.412, 7.877, 11.301], [7.926, 9.517, 9.085], [5.456, 5.185, 1.909], [8.591, 9.716, 6.201], [3.822, 11.445, 5.353], [10.451, 5.897, 9.387], [3.572, 4.44, 6.333], [5.221, 1.888, 7.211], [9.285, 0.777, 9.683], [7.714, 6.716, 2.066], [0.58, 1.443, 9.534], [4.456, 10.172, 0.531], [11.095, 4.891, 5.164], [8.014, 5.672, 7.614], [5.094, 7.984, 2.482], [2.067, 5.143, 0.75], [0.814, 4.349, 7.85], [11.031, 2.556, 3.506], [5.372, 6.771, 7.494], [8.247, 2.58, 7.516], [9.397, 0.875, 5.379], [2.39, 8.331, 0.725], [0.095, 3.641, 10.581], [4.606, 3.847, 0.1], [6.594, 1.752, 5.063], [8.893, 6.909, 4.996], [11.399, 9.972, 0.822]]}}, "run_times": ["melt and quench on the learned potential PET-MAD-S 1.6 (with VASP's single points, to correct its pressure), 6 runs (96 to 104 atoms): 3,801 to 4,262 s each on 4 vCPUs (Intel Xeon).", "r²SCAN+rVV10 relaxation in VASP, 6 runs (96 to 104 atoms): 430 to 1,670 s each on 16 vCPUs (AMD EPYC, Intel Xeon).", "r²SCAN response to a field in VASP, 4 runs (96 to 104 atoms): 866 to 1,873 s each on 16 vCPUs (AMD EPYC, Intel Xeon).", "r²SCAN+rVV10 force constants in VASP, 4 runs (96 to 104 atoms): 708 to 767 s each on 16 vCPUs (AMD EPYC).", "r²SCAN+rVV10 elastic constants in VASP, with no result: 693 s on 16 vCPUs (Intel Xeon).", "HSE06 levels in VASP, 4 runs (96 to 104 atoms): 164 to 200 s each on 16 vCPUs (AMD EPYC, Intel Xeon).", "r²SCAN optical spectrum in VASP, 4 runs (96 to 104 atoms): 373 to 726 s each on 16 vCPUs (AMD EPYC, Intel Xeon).", "r²SCAN response to a field in VASP (again, by damped steps, as the Born charges had missed their sum rule), 2 runs (96 to 102 atoms): 1,322 to 2,069 s each on 16 vCPUs (AMD EPYC, Intel Xeon).", "r²SCAN+rVV10 elastic constants in VASP, 5 runs (96 to 104 atoms): 736 to 1,494 s each on 16 vCPUs (AMD EPYC, Intel Xeon)."]}